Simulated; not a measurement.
{"subject": "Segregation of S in place of Ni to the (011) twin boundary of NiSi (MnP type)", "series": ["Guests in place of Ni at the (011) twin boundary of NiSi (MnP type), in which the guest changes", "S in place of Ni at the grain boundaries of NiSi (MnP type), in which the boundary changes"], "method": "Plane-wave PAW r²SCAN, at a cutoff of 480 eV, with no spin–orbit coupling, zero-point energy or entropy. The periodic cell has 160 sites and one guest for every 0.66 nm² of the boundary, 8.3 Å from its images. Its size is fixed, and its second boundary, whose atoms are held, is 14.4 Å away. The learned potential PET-MAD proposed forms at the boundary from 36 starts. r²SCAN relaxed 6 of those forms, mostly the likeliest to be lowest. The perfect crystal, in a cell of 96 sites, was searched likewise. Throughout, the perfect crystal included, the guest replaces one Ni atom. It may prefer another sort of site, which isn't compared here. A guest beside a vacancy wasn't tried, and a large one may lie lower there. Relaxations ran to 0.015 eV/Å, looser than the program's default, on 6 k-points with a Gaussian smearing of 0.25 eV. Each energy is a single point on 31 k-points, at a smearing of 0.15 eV, with a search for lower electronic states, extrapolated to no smearing. In those the program solves a few k-points and interpolates to the rest, which isn't its default, and the search's trials take a coarser mesh. The other cells' meshes are about as dense. The other methods are such single points on r²SCAN's lowest structures, scaled to their own volume of NiSi: PBEsol (360 eV, lengths × 0.9978) and RPBE (360 eV, lengths × 1.0162). Neighbours are an element's atoms up to 1.25 times as far as its nearest. A segregation energy is a form's energy less that of the guest's lowest form in the perfect crystal, so a negative one means that the boundary binds it. Whether the guest would dissolve or precipitate isn't tested.", "known_errors": "In our tests on 6 cases in conducting compounds, twice the area moved the lowest segregation energy by 0.03 eV on average (3% of the mean size, and at most 0.05 eV), and the change in the work of separation by 0.02 eV on average (2% of the mean size, and at most 0.03 eV). Harder searches on other potentials found a form over 0.05 eV lower, in the bulk or at the boundary, in 1 of 20 random cases, and on the faces in 1 of 20. The wider cells were of NiAl, RuAl and TiN, the searches were in those, ZrN and TaN, and neither had a silicide or an antisite.", "lab_check": "Too few measurements could be compared to pass or fail our segregation energies in conducting compounds. Against the only one, a loosely measured free energy in NiAl, r²SCAN bound the guest too strongly, by 438% of the measured size.", "clean_boundary": {"method": "r²SCAN", "crystal": "MnP type", "disorientation_deg": 62.13, "energy_J_m2": 0.279, "excess_volume_A": 0.04, "work_of_separation_J_m2": 3.16, "roomiest_hole_radius_A": 1.95, "roomiest_hole_radius_in_the_bulk_A": 1.93, "repeat_in_coincidence_cells": 1, "found_by": "A search of 854 trials on interatomic potentials, ranked by the learned PET-MAD, varied the grains' slide, the boundary's number of atoms and its repeat, at the crystal's composition. r²SCAN relaxed the lowest candidates, and this is the lowest of those that ended soundly, or the simplest that ties with it."}, "in_the_perfect_crystal": [{"form": "in place of Ni", "r²SCAN": {"site_without_the_guest": {"neighbours": "6 Si at a mean 2.34 Å and 4 Ni at a mean 2.67 Å", "Voronoi_volume_A3": 11.5}, "guest_off_that_site_A": 0.6, "guest_to_neighbours_A": {"Si": [2.2, 2.2, 2.37, 2.52], "Ni": [2.22]}, "guest_Voronoi_volume_A3": 13.3, "largest_move_of_the_host_A": 0.32, "guest_Bader_charge_e": -1.46}}], "at_the_boundary": [{"form": "in place of Ni, 2.9 Å from the plane", "such_places_per_nm2": 12.05, "r²SCAN": {"site_without_the_guest": {"neighbours": "6 Si at a mean 2.33 Å and 5 Ni at a mean 2.80 Å", "Voronoi_volume_A3": 11.6}, "guest_off_that_site_A": 0.66, "guest_to_neighbours_A": {"Ni": [2.18], "Si": [2.19, 2.21, 2.22, 2.67]}, "guest_Voronoi_volume_A3": 13.4, "largest_move_of_the_host_A": 0.53, "guest_Bader_charge_e": -1.55, "segregation_energy_eV": -0.33}}, {"form": "in place of Ni, 2.8 Å from the plane", "such_places_per_nm2": 12.05, "r²SCAN": {"site_without_the_guest": {"neighbours": "6 Si at a mean 2.33 Å and 4 Ni at a mean 2.68 Å", "Voronoi_volume_A3": 11.5}, "guest_off_that_site_A": 0.63, "guest_to_neighbours_A": {"Ni": [2.17], "Si": [2.2, 2.21, 2.26]}, "guest_Voronoi_volume_A3": 13.6, "largest_move_of_the_host_A": 0.57, "guest_Bader_charge_e": -1.5, "segregation_energy_eV": -0.27}}, {"form": "in place of Ni, on the plane (the roomiest site)", "such_places_per_nm2": 6.02, "r²SCAN": {"site_without_the_guest": {"neighbours": "6 Si at a mean 2.39 Å and 5 Ni at a mean 2.74 Å", "Voronoi_volume_A3": 12.0}, "guest_off_that_site_A": 0.64, "guest_to_neighbours_A": {"Si": [2.17, 2.26, 2.56, 2.61], "Ni": [2.22]}, "guest_Voronoi_volume_A3": 14.0, "largest_move_of_the_host_A": 0.43, "guest_Bader_charge_e": -1.26, "segregation_energy_eV": -0.23}}, {"form": "in place of Ni, on the plane (the tightest site)", "such_places_per_nm2": 6.02, "r²SCAN": {"site_without_the_guest": {"neighbours": "6 Si at a mean 2.30 Å and 5 Ni at a mean 2.80 Å", "Voronoi_volume_A3": 11.2}, "guest_off_that_site_A": 0.7, "guest_to_neighbours_A": {"Ni": [2.2], "Si": [2.24, 2.25, 2.45, 2.47, 2.48]}, "guest_Voronoi_volume_A3": 13.1, "largest_move_of_the_host_A": 0.44, "guest_Bader_charge_e": -1.43, "segregation_energy_eV": 0.13}}], "lowest_form": {"segregation_energy_eV": {"r²SCAN": -0.33, "PBEsol": -0.25, "RPBE": -0.25}, "agreement": "The methods agree on the sign. In r²SCAN, PBEsol and RPBE the boundary binds the guest. They span 0.08 eV, or 24% of the largest."}, "cohesion": {"method": "The cell is parted at the weakest cut that was found for the clean boundary (others may be as weak) by 13 Å of vacuum, with a dipole correction, and relaxed. The change in the work of separation is the guest's energy on the faces less that in its lowest form at the boundary (Rice and Wang's measure), so a positive one strengthens it and a negative one embrittles it. This is ideal brittle parting, with no plasticity, and it matters only as far as the guest gathers there. r²SCAN relaxed 4 of the potential's forms on the faces.", "lab_check": "Too few measurements could be compared to pass or fail our changes to cohesion in conducting compounds. r²SCAN had the right sign for 0 of 2 guests that mechanical tests find to strengthen NiAl's boundaries, or for 2 of 2 with the guest left where the cut finds it. No other compound was checked.", "with_the_guest_in_its_lowest_form_on_or_just_under_either_face": {"form": "1.4 Å beyond the outermost plane of a face that ends in Si, with one Ni site left empty 2.3 Å away", "r²SCAN": {"site_without_the_guest": {"neighbours": "5 Si at a mean 2.28 Å and 4 Ni at a mean 2.76 Å"}, "guest_off_that_site_A": 2.26, "guest_to_neighbours_A": {"Si": [2.16, 2.19]}, "largest_move_of_the_host_A": 0.58, "guest_Bader_charge_e": -1.29, "change_in_work_function_eV": 0.08, "segregation_energy_eV": -3.93}, "change_in_work_of_separation_eV_per_guest": {"r²SCAN": -3.6, "PBEsol": -3.32, "RPBE": -3.34}, "at_this_coverage": {"r²SCAN": {"J_m2": -0.87, "percent_of_the_clean_work": -27.5}}, "agreement": "The methods agree on the sign. In r²SCAN, PBEsol and RPBE it lowers the work of separation of the boundary. They span 0.28 eV, or 8% of the largest."}, "with_the_guest_left_where_that_cut_finds_it": {"form": "in place of Ni, 0.3 Å beneath the outermost plane of a face that ends in Si, though open to the vacuum", "r²SCAN": {"site_without_the_guest": {"neighbours": "5 Si at a mean 2.28 Å and 4 Ni at a mean 2.76 Å"}, "guest_off_that_site_A": 0.81, "guest_to_neighbours_A": {"Ni": [2.19], "Si": [2.28, 2.37, 2.48]}, "largest_move_of_the_host_A": 1.82, "guest_Bader_charge_e": -1.12, "change_in_work_function_eV": 0.21, "segregation_energy_eV": -2.24}, "change_in_work_of_separation_eV_per_guest": {"r²SCAN": -1.91, "PBEsol": -1.82, "RPBE": -1.73}, "at_this_coverage": {"r²SCAN": {"J_m2": -0.46, "percent_of_the_clean_work": -14.6}}, "agreement": "The methods agree on the sign. In r²SCAN, PBEsol and RPBE it lowers the work of this parting, which isn't the easiest. They span 0.18 eV, or 9% of the largest."}}, "structure": {"about": "The lowest form at the boundary, relaxed in r²SCAN, in Å, from the guest outwards. The boundary is normal to z.", "cell": [[5.111, 6.496, 0.0], [-5.111, 6.496, 0.0], [0.0, 0.0, 28.746]], "atoms": "S 0.00 0.00 0.00; Ni 2.16 0.26 -0.21; Si 0.59 1.80 1.10; Si 0.49 -0.12 -2.15; Si 0.62 -1.80 1.14; Si -1.68 1.80 -1.05; Si -2.15 -1.73 -1.02; Si -2.20 -0.08 2.02; Ni -3.09 0.22 -0.17; Ni -0.49 -3.14 -0.26; Ni -0.53 1.22 2.94; Ni -0.53 -2.06 -2.72; Ni -0.55 -1.42 3.10; Ni -0.43 3.48 -0.18; Si 2.96 -0.08 1.93; Ni -0.45 1.78 -3.03; Si 3.01 -1.70 -0.98; Ni 2.18 2.96 0.16; Ni 2.14 1.20 -2.79; Si 1.19 3.13 -1.94; Si -1.38 3.16 1.95; Ni 2.06 -1.50 -3.08; Ni 2.06 -3.44 0.31; Si 1.17 -0.09 3.85; Si 1.16 -3.36 -1.89; Ni 2.06 1.84 2.94; Ni 2.04 -2.04 2.83; Si -1.37 -3.30 1.93; Si -1.42 -0.17 -3.86; Si 3.74 1.49 -1.04; Ni -3.02 1.16 -2.75; Ni 4.58 -0.37 0.17; Ni -3.07 1.86 2.92; Ni -3.10 -1.49 -3.12; Ni -3.07 -2.06 2.92; Si 0.46 -4.93 0.91; Si 0.36 3.17 3.90; Si -4.68 -0.14 -1.93; Si 1.15 4.87 0.91; Si 0.42 -1.81 -4.81; Si 0.39 -3.36 3.90; Si 1.16 1.46 -4.84; Ni -0.52 4.41 -2.73; Si -2.13 3.05 -3.85; Si 3.74 -0.19 -3.85; Si -1.50 1.62 4.90; Si -3.96 -0.07 3.86; Si -2.10 -3.42 -3.87; Si -2.13 -1.63 4.92; Ni -0.45 -0.32 5.60; Ni -0.43 -4.73 -3.10; Ni -0.51 5.08 2.91; Si 3.03 -1.65 4.83; Ni -0.45 0.09 -5.92; Ni 2.11 -0.50 -5.59; Ni -0.51 -5.28 2.90; Ni -0.53 2.74 -5.59; Si 3.63 1.62 4.88; Ni 2.09 0.24 5.96; Ni -3.01 -0.51 -5.61; Si -3.96 1.44 -4.83; Ni 1.98 2.93 5.61; Ni -0.55 -3.00 5.99; Ni -3.04 0.25 5.99; Si 0.42 4.69 -4.83; Ni -0.52 -3.75 -5.61; Si 0.42 1.55 6.75; Ni 1.99 -3.56 5.63; Ni -0.56 3.50 6.00; Ni 2.03 -3.16 -5.92; Si 1.13 -1.68 6.75; Ni 2.03 3.34 -5.94; Si -1.39 -1.86 -6.73; Si -2.14 1.38 -6.72; Ni 4.65 -0.31 5.61; Si 2.98 1.38 -6.72; Ni 4.66 0.08 -5.93; Si 1.13 -0.25 -7.67; Si -1.42 -0.09 7.70; Si 0.44 3.00 -7.67; Si -1.40 4.63 -6.72; Si 1.11 4.81 6.76; Si 0.41 -4.94 6.76; Si 0.44 -3.50 -7.68; Ni -0.53 1.07 -8.43; Si 3.69 -0.09 7.70; Si -2.16 3.16 7.72; Si -3.98 -0.25 -7.68; Si -2.15 -3.33 7.70; Ni -0.47 -2.03 8.49; Ni 2.01 1.21 8.49; Ni 2.10 -2.18 -8.44; Ni -0.43 -1.63 -8.83; Ni -0.54 1.80 8.83; Ni -3.10 1.21 8.49; Ni 2.00 1.62 -8.82; Ni 2.09 -1.44 8.83; Ni -3.01 -2.18 -8.44; Ni -3.02 -1.45 8.84; Ni -3.11 1.62 -8.82; Ni -0.47 4.46 8.50; Si 0.41 -0.15 9.60; Si -2.06 -0.30 -9.54; Ni -0.55 -4.70 8.83; Si 3.05 -0.30 -9.54; Ni -0.53 -5.43 -8.44; Ni -0.44 4.86 -8.82; Si -1.48 2.95 -9.54; Si 1.13 3.10 9.60; Si 1.13 -3.40 9.60; Si -1.48 -3.55 -9.54; Si 0.38 1.42 -10.55; Si -4.70 -0.15 9.60; Si 1.18 -1.83 -10.55; Si -1.41 -1.78 10.57; Si -2.14 1.47 10.57; Si 2.97 1.46 10.57; Si 3.69 -1.78 10.57; Ni -0.50 -0.51 -11.50; Ni 2.01 -0.48 11.34; Si 1.18 4.67 -10.55; Ni -0.46 2.77 11.34; Ni 2.06 0.14 -11.50; Ni -0.54 0.10 11.68; Si 0.38 -5.08 -10.55; Ni -3.10 -0.48 11.34; Ni -3.05 0.14 -11.50; Ni -0.50 -3.11 -11.50; Ni -0.46 -3.73 11.34; Ni -0.50 3.39 -11.50; Ni 2.06 2.74 -11.50; Ni 2.06 -3.75 -11.50; Ni 2.09 -3.14 11.68; Ni 2.09 3.35 11.68; Ni 4.62 -0.51 -11.50; Ni 4.57 0.10 11.68; Si 1.15 1.40 12.47; Si -1.37 1.42 -12.45; Si 0.41 -1.85 12.47; Si -2.17 -1.83 -12.45; Si 2.94 -1.83 -12.45; Si 3.74 1.42 -12.45; Si -3.96 1.40 12.47; Si 0.41 4.65 12.47; Si 1.07 -0.30 -13.46; Si -2.12 -0.25 13.42; Si 2.99 -0.25 13.42; Si 0.49 2.95 -13.46; Si -1.43 3.00 13.42; Si 0.49 -3.55 -13.46; Si -1.43 -3.49 13.42; Si -4.04 -0.30 -13.46; Ni -0.46 1.07 14.18; Ni -0.56 -1.63 -14.18; Ni 2.12 1.62 -14.18; Ni 2.02 -2.18 14.18; Ni -2.99 1.62 -14.18; Ni -3.09 -2.18 14.18; Ni -0.56 4.87 -14.18; Ni -0.46 -5.42 14.18"}, "run_times": ["relaxations with the learned potential PET-MAD, which propose the guest's sites, 3 runs (96 to 160 atoms): 153 to 289 s each on 16 vCPUs (AMD EPYC, Intel Xeon).", "r²SCAN relaxation, 13 runs (96 to 160 atoms): 98 to 514 s each on 8 vCPUs (AMD EPYC, Intel Xeon).", "r²SCAN single point, with a search for lower electronic states, in the DFT code, 2 runs (96 atoms): 336 to 449 s each on 8 vCPUs (AMD EPYC).", "PBEsol stresses of the perfect crystal, for its lattice, in the DFT code (8 atoms): 54 s on 16 vCPUs (AMD EPYC).", "PBEsol single point, with a search for lower electronic states, in the DFT code, 2 runs (96 atoms): 165 to 221 s each on 8 vCPUs (AMD EPYC).", "RPBE stresses of the perfect crystal, for its lattice, in the DFT code (8 atoms): 49 s on 16 vCPUs (AMD EPYC).", "RPBE single point, with a search for lower electronic states, in the DFT code, 2 runs (96 atoms): 156 to 215 s each on 8 vCPUs (AMD EPYC).", "r²SCAN single point, with a search for lower electronic states, in the DFT code, 4 runs (160 atoms): 39 to 91 s each on one H200.", "r²SCAN single point, with a search for lower electronic states, in the DFT code, 4 runs (160 atoms): 816 to 926 s each on 16 vCPUs (AMD EPYC).", "PBEsol single point, with a search for lower electronic states, in the DFT code, 5 runs (160 atoms): 21 to 31 s each on one H200.", "RPBE single point, with a search for lower electronic states, in the DFT code, 5 runs (160 atoms): 23 to 37 s each on one H200.", "r²SCAN relaxation, 5 runs (160 atoms): 13 to 29 s each on one H200.", "r²SCAN relaxation, 3 runs (160 atoms): 273 to 842 s each on 16 vCPUs (AMD EPYC)."]}